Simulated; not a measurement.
{"formula": "Cm3SiS6Cl", "space_group": "P2_1", "property": "relaxed structure and formation energy", "method": {"name": "r²SCAN", "program": "dft", "known_error": "On compounds of Pa to Cm in our tests, with or without rVV10, it missed over 50 measured formation enthalpies by 0.07 to 0.08 eV per atom and 147 volumes by 2.2% on average."}, "notes": ["DFT took every step of the relaxation. No distortion of lower symmetry was looked for, except any that an order of spins or orbitals brings, so the crystal may be unstable against one.", "The values with spin–orbit coupling rest on a further run, with no atom moved and the spins started along c. All the others leave it out. With Pa to Cm we haven't tested the coupling's effect on the formation energy against measurement, and it can differ much between functionals and between programs.", "The hull is built from a list of measured and predicted phases of these elements, in the same method. Most of those were relaxed by a learned potential and then loosely by DFT, which in a few left the potential's cell as it was.", "In our tests the cohesive energies of Th to Cm missed by up to 1 eV per atom.", "The density takes Cm's mass number as 247.", "A label such as Cm1 counts that element's sites, in the structure's order.", "Nearly all the compounds of Cm from which the hull is built are copies of like elements' compounds, so a missing competing phase is likelier than usual.", "Curium has no stable isotope, so this crystal is radioactive.", "The gap in r²SCAN is typically 20 to 30% too narrow, by our tests.", "r²SCAN can choose the wrong magnetic order, or give one to a crystal that really has none."], "values": {"formation_energy_eV_per_atom": -1.899, "energy_above_hull_meV_per_atom": 19, "cohesive_energy_eV_per_atom": 5.08, "band_gap_eV": 2.23, "gap_is_direct": false, "least_direct_gap_eV": 2.27, "density_g_per_cm3": 6.67, "volume_Å3_per_atom": 22.57, "magnetic_order": "antiferromagnetic", "kind_of_order_is_decided_in_this_method": true, "net_moment_μB_per_formula_unit": 0.0, "formation_energy_with_spin_orbit_eV_per_atom": -1.878, "band_gap_with_spin_orbit_eV": 2.18, "dimensions_of_bonding": 3, "is_polar": true, "nearest_neighbours_Å": {"Si–S": 2.1, "Cm–S": 2.72, "Cm–Cl": 2.86}, "neighbours": {"Cm1 and Cm3": "7 S at 2.72 to 3.18 Å and 1 Cl at 2.87 to 2.90 Å", "Cm2": "6 S at 2.74 to 3.07 Å and 2 Cl at 2.86 and 3.16 Å", "Si": "4 S (1 at 2.10, 1 at 2.13 and 2 at 2.14 Å) [SiS₄ tetrahedron, angles 105 to 114°]", "S1": "4 Cm at 2.72 to 3.15 Å", "S2, S4, S5 and S6": "1 Si at 2.10 to 2.14 Å and 3 Cm at 2.83 to 3.07 Å", "S3": "4 Cm (3 at 2.74 to 2.82 and 1 at 3.18 Å)", "Cl": "4 Cm at 2.86 to 3.16 Å"}, "shortest_distances_of_other_pairs_Å": {"Cm–Si": 3.63}, "lowest_mixture_of_other_formulas": [{"formula": "Cm4Si3S12", "space_group": "P2_1/c", "share_of_atoms": 0.576, "formation_energy_eV_per_atom": -1.582, "structure_is_by_analogy": true}, {"formula": "CmSCl", "space_group": "P2_1/c", "share_of_atoms": 0.273, "formation_energy_eV_per_atom": -2.41, "structure_is_by_analogy": true}, {"formula": "Cm2S3", "space_group": "Pnma", "share_of_atoms": 0.151, "formation_energy_eV_per_atom": -2.266, "structure_is_by_analogy": true}], "energy_above_that_mixture_meV_per_atom": 12}, "structure": {"cell": {"a": 9.877, "b": 5.732, "c": 9.967, "beta": 118.35}, "sites": [["Cm", "2a", 0.138, 0, 0.3632], ["Cm", "2a", 0.2248, 0.998, 0.8751], ["Cm", "2a", 0.3537, 0.5024, 0.2345], ["Si", "2a", 0.338, 0.5852, 0.6709], ["S", "2a", 0.0924, 0.4739, 0.2613], ["S", "2a", 0.1146, 0.7285, 0.5954], ["S", "2a", 0.2558, 0.9703, 0.1629], ["S", "2a", 0.3335, 0.219, 0.6697], ["S", "2a", 0.4197, 0.7332, 0.5256], ["S", "2a", 0.4745, 0.7313, 0.8931], ["Cl", "2a", 0.1554, 0.4701, 0.912]], "relaxed_in": "r²SCAN", "before_relaxation": {"source": "a guess, made by putting other elements into another crystal's structure, with its cell estimated from like compounds, by learned potentials and a fit to DFT's volumes", "space_group": "P2_1", "cell": {"a": 9.921, "b": 5.73, "c": 9.965, "beta": 118.74}, "sites": [["Cm", "2a", 0.1363, 0, 0.3588], ["Cm", "2a", 0.2256, 0.9965, 0.8727], ["Cm", "2a", 0.3544, 0.4994, 0.2346], ["Si", "2a", 0.3348, 0.5834, 0.6669], ["S", "2a", 0.0902, 0.4712, 0.2552], ["S", "2a", 0.1112, 0.7291, 0.5907], ["S", "2a", 0.2556, 0.9706, 0.161], ["S", "2a", 0.3323, 0.2154, 0.6669], ["S", "2a", 0.4166, 0.7336, 0.5225], ["S", "2a", 0.4741, 0.73, 0.8911], ["Cl", "2a", 0.1622, 0.47, 0.9091]]}}, "notes_on_the_results": {"notes": ["Through their 7 S and 1 Cl, Cm1 and Cm3 each share faces with 2 Cm, edges with 4 Cm and 1 Si, and corners with 6 Cm and 2 Si. Through its 6 S and 2 Cl, Cm2 shares faces with 2 Cm, edges with 4 Cm and 1 Si, and corners with 6 Cm and 2 Si. Through its 4 S, Si shares edges with 3 Cm, and corners with 6 Cm.", "The formation energy is relative to antiferromagnetic distorted double hcp Cm, diamond Si, orthorhombic S₈ and Cl₂ molecules.", "The crystal lies 19 meV per atom above another structure of this formula, one built by analogy with a form of Nd₃SiS₆Cl, in space group Pnma. That structure has a formation energy of −1.918 eV per atom and 23.7 Å³ per atom, and is listed with 88 atoms in its primitive cell. On its own mesh of k-points, that structure's gap is 2.6 eV in r²SCAN (a full calculation may find another magnetic order, and a gap that differs by about 1 eV).", "The relaxed crystal is itself among the listed phases, one built by analogy with a form of Sm₃SiS₆Cl.", "The band gap is indirect, from the zone-boundary point k = (0.5, 0, −0.5) to a point near k = (0.62, 0, −0.31). At their nearest, the two edges' k-points lie 0.19 Å⁻¹ apart. The least direct gap lies at the zone-boundary point k = (0.5, 0, −0.5). Here k is in the reciprocal axes of the conventional cell."]}, "run_times": {"relaxation_and_ground_state": ["r²SCAN single point, 27 runs (spin-polarised): from 26 s (44 atoms, 6 k-points, light settings) to 2.1 min (22 atoms, 96 k-points) on 16 vCPUs (Intel Xeon), summing to 22 min.", "r²SCAN single point, 22 runs (22 atoms, 12 k-points, spin-polarised, light settings): 87 s to 2.3 min each on 4 vCPUs (Intel Xeon), summing to 42 min.", "r²SCAN relaxation (22 atoms, 24 k-points, spin-polarised, 7 steps): 3.1 min on 16 vCPUs (Intel Xeon).", "r²SCAN single point with band energies, 3 runs (22 atoms, spin-polarised): from 77 s (12 k-points, bands at 15 k-points) to 6.1 min (96 k-points, bands at 60 k-points) on 16 vCPUs (Intel Xeon), summing to 12 min.", "r²SCAN+SOC single point with band energies (22 atoms, 12 k-points, bands at 15 k-points): 11 min on 16 vCPUs (Intel Xeon).", "Together these used 16 vCPU-hours."]}}